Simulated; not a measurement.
{"formula": "HgCr2O7", "space_group": "P3_2", "property": "band gap", "method": {"name": "HSE06, without phonons or spin–orbit coupling, but for the values that name the coupling", "program": "dft", "known_error": "We have no test on chromates, and in our tests on 35 oxides of other early transition metals with wide gaps, HSE06 lay 1.0 eV above the measured edge of absorption on average."}, "notes": ["The chromate ion also absorbs light below this gap, by an excitation within the ion, so the gap is no edge of absorption.", "HSE06's band edges were sought on its k-mesh, at points where the ground state's bands lie at or near their edges, and where its own levels pointed to a narrower gap. So a place that symmetry doesn't fix is usually taken from those bands, and is only rough.", "The change that spin–orbit coupling makes to the gap is from HSE06 made self-consistent with it.", "Coordinates of k are in the reciprocal axes of the conventional cell."], "structure": {"cell": {"a": 7.074, "c": 9.483}, "sites": [["Hg", "3a", 0.0299, 0.2453, 0], ["Cr", "3a", 0.0782, 0.4314, 0.6664], ["Cr", "3a", 0.4032, 0.0892, 0.6721], ["O", "3a", 0.0314, 0.3116, 0.4996], ["O", "3a", 0.0315, 0.2363, 0.7856], ["O", "3a", 0.034, 0.244, 0.2145], ["O", "3a", 0.2988, 0.6758, 0.009], ["O", "3a", 0.4541, 0.3885, 0.9777], ["O", "3a", 0.4655, 0.3935, 0.3605], ["O", "3a", 0.4809, 0.341, 0.676]], "relaxed_in": "r²SCAN+rVV10", "starting_structure": "a calculated one from the Materials Project"}, "values": {"band_gap_eV": 3.2, "gap_type": "indirect", "valence_top_at": "Γ", "conduction_bottom_at": "H", "least_direct_gap_eV": 3.44, "least_direct_gap_at": "near k = (0.24, −0.18, 0.4)", "band_gap_with_spin_orbit_eV": 3.16, "least_direct_gap_with_spin_orbit_eV": 3.4}, "ground_state": {"method": "r²SCAN+rVV10", "program": "dft", "energy_above_hull_meV_per_atom": 13, "band_gap_eV": 2.14, "band_gap_with_spin_orbit_eV": 2.11, "magnetic_order": "none"}, "run_times": {"this_property": ["HSE06 single point with band energies, 2 runs (30 atoms, bands at 2 k-points): 32 s (12 k-points) and 80 s (24 k-points) on 16 vCPUs.", "HSE06+SOC single point with band energies (30 atoms, 12 k-points, bands at 2 k-points): 4.1 min on 32 vCPUs (AMD EPYC).", "Together these used 2.7 vCPU-hours."]}}